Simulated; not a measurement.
{"formula": "WMo2Se4S2", "space_group": "P3m1", "property": "Seebeck coefficient against doping and temperature", "of": {"carriers": "electrons"}, "method": {"name": "Boltzmann equation at a constant relaxation time, on r²SCAN's bands with spin–orbit coupling and without rVV10", "program": "The DFT code and BoltzTraP2 26.3.1", "known_error": "In our tests on 18 doped crystals with gaps under 1 eV in r²SCAN, it missed 76 measured coefficients by 24 μV/K in the median, and nine in ten by under 100. Our checks add no k-points between the lines that a note describes, so a value can occasionally be off by several times what they show, above all where many bands cross near an edge, as in a supercell."}, "notes": ["Each mass is that of one parabolic band with as many electrons and the same conductivity or Seebeck coefficient. Those are of the electrons alone, and count the undoped crystal's own among them.", "While one sign of carrier conducts, the coefficient depends on how the relaxation time changes with energy, and not on its length. The second set of values has scattering in proportion to the density of states, which in doped crystals missed measurements by more, nearly always falling short, and sometimes had the wrong sign.", "Doping only moves the Fermi level in the static crystal's bands, which is crude at 10²¹ per cm³. Phonon drag and polarons are left out, and whether the crystal can be so doped or so heated isn't calculated."], "caution": "Some of these results are doubtful; see the notes after them.", "values": {"net_doping_per_cm3": [1e+18, 1e+19, 1e+20, 1e+21], "seebeck_coefficient_microvolt_per_K": {"300 K": [-464, -266, -82, -42], "600 K": [-530, -332, -142, -74], "900 K": [-419, -384, -199, -100]}, "seebeck_coefficient_with_scattering_by_density_of_states_microvolt_per_K": {"300 K": [-446, -250, -73, 13], "600 K": [-508, -311, -116, 30], "900 K": [-454, -341, -144, 21]}, "seebeck_coefficient_by_axis_microvolt_per_K": {"a": {"300 K": [-464, -266, -82, -41], "600 K": [-529, -332, -141, -70], "900 K": [-430, -381, -195, -94]}, "c": {"300 K": [null, null, null, null], "600 K": [null, null, null, null], "900 K": [null, null, null, null]}}, "conductivity_over_relaxation_time_1e18_per_ohm_m_s": {"300 K": [0.061, 0.61, 5.9, 39], "600 K": [0.058, 0.58, 5.5, 37], "900 K": [0.081, 0.53, 5.0, 34]}, "conductivity_over_relaxation_time_by_axis_1e18_per_ohm_m_s": {"a": {"300 K": [0.091, 0.91, 8.8, 55], "600 K": [0.087, 0.87, 8.3, 52], "900 K": [0.12, 0.79, 7.5, 48]}, "c": {"300 K": [null, null, null, null], "600 K": [null, null, null, null], "900 K": [0.0048, null, null, null]}}, "undoped_seebeck_coefficient_microvolt_per_K": {"600 K": -313, "900 K": -216}, "undoped_seebeck_coefficient_with_scattering_by_density_of_states_microvolt_per_K": {"600 K": -480, "900 K": -376}, "undoped_seebeck_coefficient_by_axis_microvolt_per_K": {"a": {"600 K": -364, "900 K": -242}, "c": {"600 K": 812, "900 K": 421}}, "undoped_conductivity_over_relaxation_time_1e18_per_ohm_m_s": {"600 K": 0.0023, "900 K": 0.054}, "undoped_conductivity_over_relaxation_time_by_axis_1e18_per_ohm_m_s": {"a": {"600 K": 0.0033, "900 K": 0.078}, "c": {"600 K": 0.0003, "900 K": 0.0066}}, "undoped_carriers_of_each_sign_per_cm3": {"600 K": 2.8e+16, "900 K": 7.1e+17}, "fermi_level_above_the_conduction_band_bottom_eV": {"300 K": [-0.08, -0.02, 0.09, 0.41], "600 K": [-0.21, -0.09, 0.07, 0.39], "900 K": [-0.33, -0.17, 0.03, 0.35]}, "conductivity_mass_in_electron_masses": {"300 K": [0.46, 0.46, 0.48, 0.72], "600 K": [0.49, 0.49, 0.51, 0.75], "900 K": [0.53, 0.53, 0.56, 0.82]}, "seebeck_mass_in_electron_masses": {"300 K": [0.79, 0.78, 0.62, 1.4], "600 K": [0.67, 0.66, 0.61, 1.3], "900 K": [0.67, 0.67, 0.68, 1.2]}, "highest_power_factor_over_relaxation_time_1e10_W_per_m_K2_s": {"300 K": 7.0, "600 K": 20, "900 K": 35}, "doping_at_that_power_factor_per_cm3": {"300 K": 1e+21, "600 K": 1e+21, "900 K": 1e+21}, "seebeck_coefficient_at_that_power_factor_microvolt_per_K": {"300 K": -42, "600 K": -74, "900 K": -100}, "with_a_coefficient_of_at_least_100_microvolt_per_K": {"highest_power_factor_over_relaxation_time_1e10_W_per_m_K2_s": {"300 K": 5.5, "600 K": 11}, "doping_at_that_power_factor_per_cm3": {"300 K": 3e+19, "600 K": 8e+19}, "seebeck_coefficient_at_that_power_factor_microvolt_per_K": {"300 K": -166, "600 K": -162}}, "gap_of_these_bands_eV": 0.8}, "structure": {"cell": {"a": 3.255, "c": 19.965}, "sites": [["W", "1a", 0, 0, 0], ["Mo", "1a", 0, 0, 0.3498], ["Mo", "1b", "1/3", "2/3", 0.6801], ["Se", "1a", 0, 0, 0.5962], ["Se", "1a", 0, 0, 0.7639], ["Se", "1b", "1/3", "2/3", 0.2659], ["Se", "1b", "1/3", "2/3", 0.4337], ["S", "1b", "1/3", "2/3", 0.0769], ["S", "1b", "1/3", "2/3", 0.9231]], "relaxed_in": "r²SCAN+rVV10", "starting_structure": "a calculated one from the Alexandria database"}, "ground_state": {"method": "r²SCAN+rVV10", "program": "dft", "energy_above_hull_meV_per_atom": 21, "magnetic_order": "none"}, "notes_on_the_results": {"notes": ["The undoped crystal's own electrons and holes change the coefficient by 10 μV/K or more up to 10¹⁸ per cm³ at 900 K, and the second set's often at heavier doping and lower temperature too. Those values hang on the gap, and on giving electrons and holes the same relaxation time. r²SCAN usually makes a gap too narrow. HSE06 gives these bands a gap of 1.13 eV.", "The bands have a gap of 0.80 eV, against a gap of 0.84 eV without spin–orbit coupling.", "The sums count the calculated bands' states within 1.2 eV of the band edges, with BoltzTraP2's limit on the Fermi function's argument (fd._FD_XMAX) set to 60. For the second set, our script finds the mean squared velocity at each energy in bins of 0.005 meV, on up to eight randomly shifted k-meshes.", "BoltzTraP2 interpolated the bands from 323 k-points that symmetry leaves distinct, and misses further points near the edges by about 1 meV. The crystal's lattice planes lie up to 20.0 Å apart, so each k-point near a band edge was put on a line of 16 across the zone, at right angles to those planes. As a check, the sums were repeated with lines of half as many, and with a Fourier series that is smoother from one line to the next, each time with other random shifts. That changes the given tables of Seebeck coefficients and conductivities by 5% or less, with a coefficient's size taken as at least 86 μV/K and at most 500. Any that it changes by over 5%, or doesn't give, is null, as is an axis's coefficient wherever its conductivity is. So is any mass or power factor that rests on one, or itself changes by over 10%, or whose best doping isn't settled.", "The undoped values hang on the gap, and the coefficient above all on the assumption that electrons and holes have the same relaxation time. At 600 K they hold only for a perfect crystal, since a real one's defects can outnumber so few carriers. At 300 K so few carriers cross the gap that they aren't given.", "The values without an axis are for grains of all orientations side by side. It can conduct under 5% as well along c as it does at best, so the coefficient there is of little use, and a few carriers of the other sign can set it.", "The highest power factor is sought among the dopings of 10¹⁷ to 10²¹ per cm³ that give the coefficient the carriers' own sign, and leave the Fermi level within 0.5 eV of the gap. At 300, 600 and 900 K it is still rising at one of those limits. At 300 and 600 K its coefficient is under 100 μV/K in size, so the carriers' own conduction of heat would leave a poor thermoelectric.", "The remaining notes are on the crystal's structure and ground state.", "At its size, the gap in r²SCAN+rVV10 is typically 20 to 40% too narrow, by our tests, and can be under half the real one."]}, "run_times": {"this_property": ["r²SCAN single point, 2 runs (9 atoms): 11 s (98 k-points) and 17 s (288 k-points) on 4 vCPUs (AMD EPYC).", "r²SCAN single point with band energies, 2 runs (9 atoms, 144 k-points): 12 s (bands at 21 k-points) and 30 s (bands at 105 k-points) on 4 vCPUs (AMD EPYC).", "r²SCAN+SOC single point with band energies, 3 runs (9 atoms, 144 k-points): from 13 s (bands at 10 k-points) to 27 s (bands at 55 k-points) on 16 vCPUs (AMD EPYC), summing to 61 s.", "r²SCAN+SOC single point with band energies, 2 runs (9 atoms, 144 k-points, bands at 129 k-points): 3.6 to 5.7 min each on 4 vCPUs (Intel Xeon).", "BoltzTraP2, band interpolation and Boltzmann transport, 3 runs (9 atoms, 16 bands): from 22 s (167 irreducible k-points) to 70 s (323 irreducible k-points) on 4 vCPUs (Intel Xeon), summing to 2.4 min.", "Together these used 68 vCPU-minutes."]}}